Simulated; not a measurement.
{"formula": "BaCu2TiS4", "space_group": "I222", "property": "relaxed structure and formation energy", "method": {"name": "r²SCAN", "program": "dft", "known_error": "On compounds other than oxides and halides in our tests, it missed measured formation enthalpies by 0.06 eV per atom and volumes by 1.6% on average. Its competing phases and elements may have used any of our builds. Put on one zero, their energies agreed within 0.13 meV per atom in nine of ten, but about one magnetic run in fifty ended in another state."}, "notes": ["A learned potential took the relaxation's first steps, and DFT finished it. No distortion of lower symmetry was looked for, except any that an order of spins or orbitals brings, so the crystal may be unstable against one.", "The hull is built from a list of measured and predicted phases of these elements, in the same method. Most of those were relaxed by a learned potential and then loosely by DFT, which in a few left the potential's cell as it was.", "In our tests the cohesive energies of 22 transition metals missed by 0.4 eV per atom on average, and a compound carries its elements' errors in proportion.", "The formation energy is relative to bcc Ba, fcc Cu, ω-Ti (lower in r²SCAN than its usual form) and orthorhombic S₈.", "r²SCAN puts Cu's and Ag's filled d levels too high, so such a compound's gap is typically 0.6 to 1.1 eV too narrow, and can close."], "structure": {"cell": {"a": 6.009, "b": 7.464, "c": 8.24}, "sites": [["Ba", "2a", 0, 0, 0], ["Cu", "4j", 0, 0.5, 0.1506], ["Ti", "2c", 0, 0, 0.5], ["S", "8k", 0.2117, 0.1751, 0.667]], "relaxed_in": "r²SCAN", "before_relaxation": {"source": "a calculated one from the Alexandria database", "space_group": "I222", "cell": {"a": 6.01, "b": 7.541, "c": 8.302}, "sites": [["Ba", "2a", 0, 0, 0], ["Cu", "4j", 0, 0.5, 0.1516], ["Ti", "2c", 0, 0, 0.5], ["S", "8k", 0.2106, 0.1752, 0.6671]]}}, "values": {"formation_energy_eV_per_atom": -1.277, "energy_above_hull_meV_per_atom": 90, "cohesive_energy_eV_per_atom": 4.57, "band_gap_eV": 0.87, "gap_is_direct": true, "least_direct_gap_eV": 0.87, "density_g_per_cm3": 3.96, "volume_Å3_per_atom": 23.1, "magnetic_order": "none", "dimensions_of_bonding": 3, "is_polar": false, "nearest_neighbours_Å": {"Cu–S": 2.17, "Ti–S": 2.28, "Ba–S": 3.28}, "neighbours": {"Ba": "8 S (4 at 3.28 and 4 at 3.29 Å)", "Cu": "4 S (2 at 2.17 and 2 at 3.12 Å, the nearest two 173° apart) and 1 Cu at 2.48 Å [CuS₄, all to one side, with angles of 80, 96, 122 and 173°; 2 more S at 3.40 Å]", "Ti": "4 S at 2.28 Å [TiS₄ tetrahedron, angles 106 to 112°]", "S": "2 Cu at 2.17 and 3.12 Å, 1 Ti at 2.28 Å and 2 Ba at 3.28 and 3.29 Å"}, "shortest_distances_of_other_pairs_Å": {"Cu–Ti": 3.25, "Ba–Cu": 3.93}, "lowest_mixture_of_other_formulas": [{"formula": "Cu4TiS4", "space_group": "I-42m", "share_of_atoms": 0.562, "formation_energy_eV_per_atom": -0.729, "structure_is_from": "the Materials Project"}, {"formula": "Ba2TiS4", "space_group": "Pnma", "share_of_atoms": 0.438, "formation_energy_eV_per_atom": -2.123, "structure_is_from": "the Materials Project"}], "energy_above_that_mixture_meV_per_atom": 62}, "notes_on_the_results": {"notes": ["Through its 8 S, Ba shares edges with 8 Cu and 2 Ti, and corners with 8 Ba and 4 Ti. Through its 4 S, Cu shares edges with 4 Ba, and corners with 4 Cu (Cu–S–Cu 145°) and 4 Ti. Through its 4 S, Ti shares edges with 2 Ba, and corners with 4 Ba and 8 Cu.", "The crystal lies 90 meV per atom above another structure of this formula, one from our own calculations in space group Ama2. That structure has a formation energy of −1.368 eV per atom and 22.2 Å³ per atom, and is listed with 16 atoms in its primitive cell. On its own mesh of k-points, that structure's gap is 1.7 eV in r²SCAN.", "No moments survive from a start with parallel spins.", "The band gap is direct, at the zone-boundary point k = (0, 0, 1). Here k is in the reciprocal axes of the conventional cell."]}, "run_times": {"relaxation_and_ground_state": ["The learned potential PET-MAD, first guess at the structure, which DFT may not use (8 atoms): 15 s on 4 vCPUs (AMD EPYC).", "r²SCAN single point, 2 runs (8 atoms): 11 s (45 k-points, spin-polarised) and 15 s (6×6×6 k-mesh) on 4 vCPUs (AMD EPYC).", "r²SCAN relaxation (8 atoms, 45 k-points, 6 steps): 12 s on 4 vCPUs (AMD EPYC).", "r²SCAN single point with band energies, 4 runs (8 atoms, 5×5×5 k-mesh): from 10 s (bands at 7 k-points) to 29 s (bands at 131 k-points) on 4 vCPUs (AMD EPYC), summing to 63 s.", "Together these used 7.7 vCPU-minutes."]}}